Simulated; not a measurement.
{"formula": "Sr6N3BrF2", "space_group": "P-3m1", "property": "electric field gradients and quadrupole couplings", "method": {"name": "r²SCAN", "program": "dft", "known_error": "In our tests on 74 crystals, 83 quadrupole couplings of various elements lay typically 10% from the measured ones, and within 25% four times in five, though small ones can be far off."}, "notes": ["The gradients are for atoms at rest. Vzz is the tensor's principal value of largest size. A coupling is the size of eQVzz/h, for the isotope's tabulated quadrupole moment Q (Stone, IAEA, INDC(NDS)-0833, 2021). A site's number counts its element's sites in the structure's order.", "The remaining notes are on the crystal's structure and ground state.", "The gap in r²SCAN is typically 20 to 30% too narrow, by our tests."], "values": {"sites": {"Sr1": {"Vzz_1e21_V_per_m2": 5.8, "asymmetry": 0.0, "isotope": "87Sr", "quadrupole_coupling_size_MHz": 42.8, "highest_NQR_line_MHz": 7.13}, "Sr2": {"Vzz_1e21_V_per_m2": 5.86, "asymmetry": 0.0, "isotope": "87Sr", "quadrupole_coupling_size_MHz": 43.2, "highest_NQR_line_MHz": 7.21}, "Sr3": {"Vzz_1e21_V_per_m2": 1.98, "asymmetry": 0.0, "isotope": "87Sr", "quadrupole_coupling_size_MHz": 14.6, "highest_NQR_line_MHz": 2.43}, "N1": {"Vzz_1e21_V_per_m2": 1.23, "asymmetry": 0.0, "isotope": "14N", "quadrupole_coupling_size_MHz": 0.608, "highest_NQR_line_MHz": 0.456}, "N2": {"Vzz_1e21_V_per_m2": 1.23, "asymmetry": 0.0, "isotope": "14N", "quadrupole_coupling_size_MHz": 0.606, "highest_NQR_line_MHz": 0.454}, "Br": {"Vzz_1e21_V_per_m2": 9.0, "asymmetry": 0.0, "Vzz_axis": "along c", "isotope": "79Br", "quadrupole_coupling_size_MHz": 67.2, "highest_NQR_line_MHz": 33.6}, "F": {"Vzz_1e21_V_per_m2": -1.17, "asymmetry": 0.0}}}, "structure": {"cell": {"a": 3.828, "c": 19.527}, "sites": [["Sr", "2c", 0, 0, 0.2402], ["Sr", "2d", "1/3", "2/3", 0.0693], ["Sr", "2d", "1/3", "2/3", 0.6212], ["N", "1a", 0, 0, 0], ["N", "2d", "1/3", "2/3", 0.3095], ["Br", "1b", 0, 0, 0.5], ["F", "2d", "1/3", "2/3", 0.8452]], "relaxed_in": "r²SCAN", "starting_structure": "a calculated one, made by putting other elements into a structure from the Materials Project or the Crystallography Open Database and relaxing it with the learned potential PET-OMat"}, "ground_state": {"method": "r²SCAN", "program": "dft", "energy_above_hull_meV_per_atom": 6, "magnetic_order": "none"}, "notes_on_the_results": {"notes": ["By Löwdin's projections, Br's p orbital along the axis of Vzz holds 1.74 electrons, and the two across it 1.81 each on average. These counts move charge from anions to cations, so they compare only between sites with like neighbours, and to about 0.03 electron. In our tests an imbalance of under 0.2 electron followed the gradient poorly."]}, "run_times": {"this_property": ["r²SCAN single point with electric field gradients (12 atoms, 200 k-points): 12 s on 4 vCPUs (Intel Xeon).", "r²SCAN single point (12 atoms, 200 k-points): 20 s on 4 vCPUs (Intel Xeon).", "Together these used 2.1 vCPU-minutes."]}}